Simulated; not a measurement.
{"formula": "Sr3GeO", "space_group": "Pnma", "property": "surface energy and band edges", "of": {"face": "(0 1 0)", "terminations": ["SrGe, with Sr at 2.22 Å beneath it as cut", "Sr, with O at 0.30 Å beneath it as cut"]}, "method": {"name": "r²SCAN+rVV10 on a slab", "program": "dft"}, "notes": ["The cut breaks 11.9 Sr–Ge (3.21 to 3.56 Å) and 4.0 Sr–O (2.55 Å) bonds per nm², besides 2.0 Sr–Ge (4.04 Å) contacts, for the two new faces together.", "The slab's two sides differ, so its energy and stress are their means, and any pair of numbers is in the order of the terminations.", "The slab is bare and stoichiometric. A learned potential (PET-OMat) chose its cut."], "caution": "Some of these results are doubtful; see the notes after them.", "values": {"mean_surface_energy_J_per_m2": null, "ionisation_energy_eV": null, "electron_affinity_eV": null}, "structure": {"cell": {"a": 7.109, "b": 10.06, "c": 7.109}, "sites": [["Sr", "4c", 0.0073, 0.25, 0.0575], ["Sr", "8d", 0.2234, 0.0297, 0.7231], ["Ge", "4c", 0.4805, 0.25, -0.0046], ["O", "4a", 0, 0, 0]], "relaxed_in": "r²SCAN+rVV10", "starting_structure": "a measured one from the Crystallography Open Database", "slab": {"atoms": 60, "thickness_A": 30.2, "surface_cell": {"a": 7.11, "b": 7.11, "gamma": 90.0}}}, "ground_state": {"method": "r²SCAN+rVV10", "program": "dft", "energy_above_hull_meV_per_atom": 0, "magnetic_order": "none"}, "notes_on_the_results": {"notes": ["As cut, the slab has an electric field inside, from a polar cut or from charge that passes between its sides, and it wasn't relaxed. Another termination of this face needn't have one. Such a field tilts a slab's levels, and makes its energy depend on its thickness. So its figures are unreliable, and none is given as a value.", "The remaining notes are on the crystal's structure and ground state.", "At its size, the gap in r²SCAN+rVV10 is typically 20 to 40% too narrow, by our tests, and can be under half the real one."], "on_the_method": {"known_error": "None applies, since it gives no value."}}, "run_times": {"this_property": ["The learned potential PET-OMat, first guess at the structure, which DFT may not use (20 atoms): 12 s on 4 vCPUs (Intel Xeon).", "The learned potential PET-OMat, screening and relaxations of candidate slabs, 4 runs (at most 128 atoms): from 53 s (1 face) to 7.7 min (12 faces) on 16 vCPUs, summing to 11 min.", "r²SCAN+rVV10 relaxation in a fixed cell, 6 runs (cell with vacuum): from 3.6 min (40 atoms, 18 k-points, 2 steps) to 35 min (60 atoms, 18 k-points, 8 steps) on 16 vCPUs, summing to 80 min.", "r²SCAN+rVV10 single point, 14 runs: from 9 s (20 atoms, 60 k-points) to 6.1 min (60 atoms, 40 k-points, cell with vacuum) on 16 vCPUs, summing to 27 min.", "r²SCAN+rVV10 single point with band energies, 2 runs (60 atoms, bands at 14 k-points, cell with vacuum): 7.8 min (12 k-points) and 11 min (40 k-points) on 16 vCPUs (AMD EPYC).", "r²SCAN+rVV10 single point with band energies (20 atoms, 32 k-points, bands at 1 k-point): 23 s on 4 vCPUs (AMD EPYC).", "HSE06 single point (20 atoms, 32 k-points): 99 s on 32 vCPUs (Intel Xeon).", "HSE06 single point, 2 runs (40 atoms, 6 k-points, cell with vacuum): 19 to 74 min each on 16 vCPUs.", "Together these used 62 vCPU-hours.", "These runs were for 4 cuts of its faces together."]}}